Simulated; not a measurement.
{"formula": "C4H10Hg2O6P2", "space_group": "P2_1/c", "property": "orbital make-up of the electronic states", "method": {"name": "r²SCAN+rVV10, with Löwdin's projections of the states", "program": "our DFT code", "known_error": "In our tests on 61 crystals, our DFT code and VASP agreed within 0.05 eV on a centre and 1 point on a share nine times in ten, but another choice of orbitals often changes a share by 10 to 60% of itself, and typically moves a centre by 0.1 eV, or by 0.3 for an early metal's d and 0.7 for a metal's p."}, "notes": ["Our DFT code projects the states on free atoms' orbitals, made orthogonal by Löwdin's method, and our own script averages over energy, so counts and shares are approximate.", "A shell's centre is the mean energy of the middle 80% of its filled states, over all its element's atoms, and its marks are the means around their 10% and 90% points. Its count includes its share of the bonds, so a formally empty shell has one too.", "What a shell has below the lowest energy that is counted, as in the 2s bands of N, O and F, is left out, so its count can be short.", "Energies are from the valence-band top, and states are counted down to −12 eV, or −17 for Hg 5d. A shell may have gaps between its marks, so its centre is a mean and needn't be a level. Weight in a distant band can pull a mark far out, and the centre too.", "The shares of the highest filled and the lowest empty state are means over any states that are degenerate with them. Those within 0.3 eV can differ, since a flatter band nearby can outweigh that state.", "These states are calculated without spin–orbit coupling, which would split Hg 5d.", "The remaining notes are on the crystal's structure and ground state.", "The gap in r²SCAN+rVV10 is typically 20 to 30% too narrow, by our tests."], "caution": "Some of these results are doubtful; see the notes after them.", "structure": {"cell": {"a": 9.354, "b": 7.751, "c": 6.833, "beta": 96.17}, "sites": [["Hg", "4e", 0.0552, 0.1429, 0.0522], ["H", "4e", 0.2108, 0.6501, 0.8139], ["H", "4e", 0.3566, 0.5902, 0.5199], ["H", "4e", 0.3764, 0.1304, 0.9755], ["H", "4e", 0.4664, 0.6532, 0.1996], ["H", "4e", 0.473, 0.0695, 0.6568], ["C", "4e", 0.4148, 0.5304, 0.2292], ["C", "4e", 0.4231, 0.0036, 0.9504], ["P", "4e", 0.2324, 0.5352, 0.115], ["O", "4e", 0.1565, 0.6936, 0.1822], ["O", "4e", 0.1653, 0.1349, 0.6691], ["O", "4e", 0.2404, 0.5394, 0.8857]], "relaxed_in": "r²SCAN+rVV10", "starting_structure": "a measured one from the Crystallography Open Database"}, "values": {"filled_shells": {"Hg 5d": {"electrons_per_atom": 9.9, "centre_eV": -4.69, "lower_mark_eV": -6.1, "upper_mark_eV": -3.2}, "H 1s": {"electrons_per_atom": 0.7, "centre_eV": -5.09, "lower_mark_eV": -9.8, "upper_mark_eV": -2.1}, "C 2p": {"electrons_per_atom": 3.2, "centre_eV": -4.24, "lower_mark_eV": -7.9, "upper_mark_eV": -1.7}, "P 3p": {"electrons_per_atom": 1.3, "centre_eV": -5.53, "lower_mark_eV": -9.2, "upper_mark_eV": -2.7}, "O 2p": {"electrons_per_atom": 5.1, "centre_eV": -3.23, "lower_mark_eV": -7.6, "upper_mark_eV": -1.1}}, "shares_within_0.3_eV_of_the_valence_band_top_percent": {"O 2p": 39, "C 2p": 4, "Hg 5d": 2, "P 3p": 1, "H 1s": 1, "the rest": 53}, "shares_within_0.3_eV_of_the_conduction_band_bottom_percent": {"O 2p": 10, "Hg 5d": 6, "P 3p": 5, "C 2p": 1, "H 1s": 1, "the rest": 77}, "shares_of_the_highest_filled_state_percent": {"O 2p": 42, "Hg 5d": 2, "C 2p": 1, "the rest": 54}, "shares_of_the_lowest_empty_state_percent": {"O 2p": 10, "Hg 5d": 7, "P 3p": 4, "H 1s": 2, "C 2p": 1, "the rest": 77}}, "ground_state": {"method": "r²SCAN+rVV10", "program": "our DFT code", "energy_above_hull_meV_per_atom": 65, "magnetic_order": "none"}, "notes_on_the_results": {"notes": ["The rest of the states lies in shells that aren't named, such as most elements' outer s, or in no orbital, as between the atoms. At the valence-band top and conduction-band bottom it is so large that the named shells are a poor description. Most metals' empty p shells aren't projected on, so their neighbours' counts and shares take in part of that weight."]}, "run_times": {"this_property": ["Our DFT code, r²SCAN+rVV10 single point with density of states (48 atoms, 48 k-points, 336-point k-mesh for the density of states): 59 s on 16 vCPUs (AMD EPYC)."]}}